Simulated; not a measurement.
{"formula": "VBO3", "space_group": "R-3c", "property": "the paramagnet's gap, local moments and mass enhancement, from its d electrons' repulsion", "method": {"name": "DFT+DMFT, starting from the crystal as relaxed in r²SCAN+U (U = 1 eV on V)", "program": "w2dynamics 1.1.5; Quantum ESPRESSO 7.5; TRIQS 4.0.2", "settings": {"double_counting": "following", "bands": "pbesol", "kelvin": 600, "anion_u": true}, "run_in": "PBEsol+DMFT at 600 K", "by_quantity": ["band gap: PBEsol+DMFT at 600 K, paramagnetic"], "in_general": "Dynamical mean-field theory solves open d shells' density–density repulsion by quantum Monte Carlo, without magnetic order, spin–orbit coupling or correlations between atoms. It starts from DFT, with a fixed U lowering anions' p levels. U is from linear response (±0.5 eV), and J 70% of the atom's. Gaps are mostly within 1 eV of measurement (Fe₂O₃'s is nearly doubled), γ within about threefold. Some Mott insulators stay metallic. This calculation starts from PBEsol's bands. In our tests its gaps on r²SCAN's and PBEsol's bands differed by up to about 0.8 eV, either way. On r²SCAN's its γ was lower in 9 of 10 metals, typically by 15%, and so further below measurement in 8. On r²SCAN's bands over a third of the high-spin oxides of Mn, Fe and Co didn't settle, and so got no values. On PBEsol's, the fluoride MnF₂'s gap is 2 to 4 eV too narrow. Quantum ESPRESSO gives the bands and U. TRIQS gives the orbitals and lattice sums, and w2dynamics the Monte Carlo, which TRIQS repeats. Our own scripts run the loop, fit the self-energy, and derive gaps, masses and γ.", "caveats": ["A broad band may give none, though it holds many states. The gap is found from a self-energy that is continued from imaginary frequencies, so gaps that differ by under about 0.4 eV may differ only by noise.", "Hund's coupling, the double counting and the use of a U on anions were chosen here to suit measured gaps, masses and heat capacities, perhaps including this crystal's."]}, "notes": ["DFT+DMFT of the paramagnet at 600 K, by w2dynamics and TRIQS on Quantum ESPRESSO's PBEsol bands without spin. The p levels are lowered by a fixed U, from linear response in other compounds: 8 eV on O. The d shells have U from linear response and J at 70% of the free atom's: 6.1 and 0.64 eV for V."], "values": {"paramagnet's_state_by_DMFT_(insulator_semimetal_bad_metal_damped_metal_or_Fermi_liquid)": "insulator", "paramagnet's_gap_by_DMFT_in_eV": 1.5, "magnetic_ions'_share_of_the_states_at_the_poorer_edge_of_the_gap_by_DMFT_taken_as_0_if_there_is_no_gap_or_a_wide_band_sets_it_in_%": 90, "mass_enhancement_by_DMFT": null, "electronic_heat_capacity_coefficient_γ_by_DMFT_per_formula_unit_in_mJ/(mol_K²)": null, "paramagnet's_largest_lasting_local_moment_along_one_axis_by_DMFT_in_μB": 2.0, "largest_instantaneous_local_moment_along_one_axis_by_DMFT_in_μB": 2.16}, "structure": {"cell": {"a": 4.628, "c": 14.55}, "sites": [["V", "6b", 0, 0, 0], ["B", "6a", 0, 0, 0.25], ["O", "18e", 0.2976, 0, 0.25]], "relaxed_in": "r²SCAN+U (U = 1 eV on V)", "starting_structure": "a measured one from the Crystallography Open Database"}, "notes_on_the_results": {"notes": ["The paramagnet is an insulator, with a gap of 1.5 eV, where the bands have none. In their nearest 0.5 eV, the main bodies of states are 90% V d on the filled side and 94% V d on the empty one.", "V's d shell holds 2.76 electrons with its share of the bonds (3.03 in the bands), and that number fluctuates by ±0.73. Electrons in each orbital, lowest level first (x lies along a, and z at right angles to a and b): t₂g 0.79 × 2; t₂g (dz²) 0.57; eg 0.30 × 2.", "V's moment is 2.16 μB at any instant, as a root mean square along one axis, and 1.98 μB of that lasts rather than being screened. Its d states peak at about −0.9, +2.1 and +3.4 eV from the middle of the gap. Peaks that lie over 1 eV away are rough, and may merge. A broad band may give none, though it holds many states. The gap is found from a self-energy that is continued from imaginary frequencies, so gaps that differ by under about 0.4 eV may differ only by noise."]}, "run_times": {"this_calculation": ["Quantum ESPRESSO, DFPT@PBEsol linear-response Hubbard U with its ground state (10 atoms, 1 perturbed atom, coarse k- and q-meshes): 3.6 min on 16 vCPUs (AMD EPYC)."]}}